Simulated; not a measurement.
{"film": "amorphous In–Zn oxide (In:Zn = 1:3)", "defect": "one added H", "series": "Added H atoms in amorphous In–Zn oxide (In:Zn = 1:3), from site to site", "method": "Plane-wave PAW DFT in our DFT code, at the one k-point (¼, ¼, ¼) and at the film's own fixed lattice. r²SCAN found the structures, with the middle of a smooth cutoff at 330 eV in the searches and then at 540 eV. HSE06, DD-PBE0 and HISS are single points at those structures, at 510 eV. DD-PBE0 has 1/ε∞ = 0.252 of exact exchange, by the film's calculated ε∞, and HISS is a double range-separated hybrid. An even number of electrons was relaxed without spin, and then tested for a lower magnetic state in r²SCAN, but in the hybrids only at saddles with a narrow gap. \"HSE06, relaxed\" is no single point, but has each structure converged again in HSE06. At each charge DFT relaxed starting structures about the site, and for a full shell that stayed there a learned potential proposed more. The lowest form at the site was taken, which needn't be the lowest in the cell. Where hops were searched, it then settled, step by step, into any lower minimum that it reaches with its electrons kept, either over less than 0.2 eV or, if that minimum is no hop away, by a way no higher than its lowest hop. Values are for the settled form unless they say otherwise. H was searched throughout one sphere, of radius 3.5 Å about an O, so its forms lie at different places. At +1 it's a hydroxyl. At −1 it was searched as H⁻ on metal, and separately as a hydroxyl beside two electrons that metals trap within 4.2 Å of the H, and a level takes the lower of those in each method unless it says otherwise. That second search mostly began by drawing two metals together as the O between them made way. It had no learned potential, hops or settling, so how fast its form arises is unknown, and charge 0 wasn't started from it. A hop moves an O or H by over 1.5 Å to another site, or changes what an H is bonded to. It keeps any trapped electrons at every minimum and saddle on its way, and in r²SCAN has a barrier back of at least 0.15 eV. Its barrier is r²SCAN's highest saddle over the start, with no zero-point energy or correction for images. Where it has several, those within 0.1 eV of that one were tested too, and some lower ones, as where its prefactor is large. Its rate adds the waiting time over any of them that lengthens the wait by a quarter or more in some method. An untested one may still be the slowest. A rate is along that one way, and counts no time in any minimum but the start. A hop's end may fall further. A single hop may be undone, so these aren't the activation energies of diffusion. Climbing-image nudged elastic bands (NEBs) ran towards the likeliest neighbouring minima. A saddle was sought at each hump, and any that converged was relaxed down both sides, until saddles, or NEBs with no hump, joined the two ends, or a few rounds had run. The lowest hops found are given, with each sort of end in turn. Rates are from harmonic transition-state theory with quantum modes and no thermal expansion, times Skodje and Truhlar's tunnelling factor for a parabolic barrier. A prefactor is one saddle's rate divided by exp(−barrier/kT), so it includes the zero-point energy, which the barrier leaves out. Every method's rate has r²SCAN's prefactor, in which any other mode within 15 cm⁻¹ of zero counts as 15. The modes are the whole cell's, at the lower cutoff. Structures and charges are r²SCAN's. In, Ga and Zn count as bonded to O within 2.65, 2.35 and 2.5 Å, and to H within 2.45, 2.2 and 2.25. A bond to O is broken or made if it passes that by 0.15 Å on both sides. Coordinates are in Å from the O, the vacant site, the H or the middle of two H.", "film's_making": "The film is modelled by 7 cubic, periodic and stoichiometric cells of 153 atoms, with no surface and no hydrogen of their own. A learned potential cooled each from a melt, at 30 K/ps from 1,900 to 700 K, at no pressure. Most compositions were cooled more slowly, but those like this one then tend to crystallise. 3 more of this film's cells were dropped for beginning to crystallise. r²SCAN relaxed the cells to zero pressure, though a cube keeps a shear stress of about 1 GPa, and aged them: it put a vacancy (neutral, and +2) or a proton at each O, or a hydride beside each metal atom, relaxed, undid that and relaxed again, and kept any form that was over 0.04 eV lower with no O–O or metal–metal bond. A wider search can still find lower ones. A sputtered or ALD film isn't made so, and its structure may differ.", "known_errors": "At 34 sites r²SCAN's search was repeated with twice the effort and another seed. Of their 50 lowest barriers, 37 stayed within 0.05 eV. The rest moved by a median of 24%, and three several-fold, mostly as the defect began in another form. At the full cutoff and with opposite finite differences, 12 hops' r²SCAN prefactors moved by 0.08 of a decade (root mean square; 20%), but the harmonic approximation itself wasn't tested. Converged again in cells eight times as large, in r²SCAN at the lower cutoff, 61 barriers moved by 0.10 eV (root mean square; 12% of their mean), and most where the defect rearranges the film widely. Nine more had saddles whose filled level lay over r²SCAN's conduction edge or within 0.3 eV of it, and at least four of those ionised. Even with their electrons kept at the defect, the nine fell by 25% on average (17% in HSE06 at those structures), and two by over 75%. At the same structures, 31 r²SCAN barriers differed in VASP by 0.05 eV (root mean square; 6%). Against the RPA at the same structures, 36 barriers of defects with H were on average 12% lower in r²SCAN, and 7 to 8% in HSE06 and DD-PBE0, while HISS's scattered by 12%. For 24 of bare vacancies, the root mean square difference was 5% in HSE06 and DD-PBE0, 10% in r²SCAN and 14% in HISS. ", "lab_check": "We found no measurement of single hops in a film, or of H⁻'s, so only H⁺'s long-range diffusion was tested. For H⁺ in crystalline In₂O₃, HSE06's diffusivity at 450 °C was 6 times the measured one, within our bar of 30 times, but its activation energy was 44% (0.21 eV) too high, which misses our bar of 25%. In amorphous InGaZnO₄, HSE06's diffusivity (a geometric mean of eight cells) was off from four measured ones by a factor of 12 (from the logarithms' root mean square), within the bar of 30, being about 12 times too low at 100 °C and 19 times too high at 400. Its activation energy was 54% (0.44 eV) over the slope through those four, which misses the bar of 25%, and the other methods' were 46 to 68% over. The search was widened after the first comparison, in which HSE06 had a factor of 14 and 61%. The four are from one study, by way of a later paper's figure, of films rich in H whose ratio we took to be 1:1:1, and don't lie on one line: deuterium's slope up to 200 °C is 0.89 eV, and H's from 300 °C is 1.29. In crystalline ZnO, where we set no bar as measured slopes disagree, HSE06's diffusivity at 300 °C was about 85 times two measured ones, which traps may lower. Models of films' anneals and transistors' drift that were built on like calculations have missed their tests against measurements.", "cell": {"atoms": "In18 Zn54 O81", "side_Å": 12.42, "film's_density_g/cm³": 6.03}, "site": "cell 7, site 83, an O that was chosen at random, apart from its cell's others", "charges": [{"charge": "+1", "start": {"hydrogen_is": "a hydroxyl", "hydrogen": [{"nearest_O_Å": 0.969, "next_O_Å": 2.7, "between_those_O_Å": 2.94, "nearest_O's_metals": "Zn at 1.97 Å (4 O), Zn at 2.07 Å (4 O), In at 2.27 Å (5 O)", "Bader_charge_e": 0.57}]}, "search": "16 relaxations at neighbouring places, 38 NEBs and 48 saddles", "hops": [{"hop": "the proton moves to another O", "saddles_on_the_way": 1, "H_moves_Å": [1.25], "film's_change": {"furthest_move": "O by 0.68 Å", "move_over_0.5_Å": "1 O", "bonds_broken": "1 Zn–O"}, "saddle": {"its_unstable_mode_moves_most": "H", "hydrogen": [{"nearest_O_Å": 1.197, "next_O_Å": 1.25, "between_those_O_Å": 2.35, "nearest_O's_metals": "Zn at 1.89 Å (4 O), Zn at 2.06 Å (4 O), In at 2.15 Å (5 O)", "Bader_charge_e": 0.6}], "atoms_within_3.5_Å_of_the_moving_H_xyz": "H 0.00 0.00 0.00; O -0.65 -0.64 -0.77; O 0.05 0.60 1.10; Zn -1.84 0.48 0.49; Zn 0.59 -1.01 2.00; Zn -0.72 -0.26 -2.62; Zn 0.94 2.34 1.16; In -0.85 -2.77 -0.53; O -1.97 2.30 -0.13; O 2.44 -1.11 1.47; O -0.50 -2.76 1.53; O 1.42 2.92 -0.61; O -3.05 -0.73 1.37; O 1.17 -3.07 -1.05; Zn 2.66 -2.20 -0.16", "imaginary_wavenumber_cm⁻¹": 1003}, "end": {"hydrogen_is": "a hydroxyl", "hydrogen": [{"nearest_O_Å": 0.978, "next_O_Å": 2.02, "between_those_O_Å": 2.61, "nearest_O's_metals": "Zn at 1.99 Å (4 O), Zn at 2.03 Å (4 O), Zn at 2.08 Å (4 O)", "Bader_charge_e": 0.59}]}, "end_over_the_start_eV": {"r²SCAN": 0.07, "HSE06": 0.03, "DD-PBE0": 0.02, "HISS": -0.05, "HSE06, relaxed": 0.03}, "barrier_eV": {"r²SCAN": 0.41, "HSE06": 0.37, "DD-PBE0": 0.38, "HISS": 0.37, "HSE06, relaxed": 0.37}, "barrier's_range_across_methods": {"eV": 0.04, "percent_of_their_mean": 11}, "zero-point_change_eV": -0.09, "rates": {"100 °C": {"prefactor_THz": 80.0, "log10_of_the_rate_per_second": {"r²SCAN": 8.4, "HSE06": 8.9, "DD-PBE0": 8.8, "HISS": 8.9, "HSE06, relaxed": 8.9}, "range_in_decades": 0.5, "H's_rate_over_D's": 5.1}, "250 °C": {"prefactor_THz": 24.0, "log10_of_the_rate_per_second": {"r²SCAN": 9.4, "HSE06": 9.8, "DD-PBE0": 9.8, "HISS": 9.8, "HSE06, relaxed": 9.8}, "range_in_decades": 0.4, "H's_rate_over_D's": 3.1}, "400 °C": {"prefactor_THz": 13.0, "log10_of_the_rate_per_second": {"r²SCAN": 10.0, "HSE06": 10.3, "DD-PBE0": 10.3, "HISS": 10.3, "HSE06, relaxed": 10.3}, "range_in_decades": 0.3, "H's_rate_over_D's": 2.5}}}, {"hop": "the proton moves to another O", "saddles_on_the_way": 1, "H_moves_Å": [2.08], "film's_change": {"furthest_move": "Zn by 0.48 Å", "bonds_broken": "1 Zn–O"}, "saddle": {"its_unstable_mode_moves_most": "H", "hydrogen": [{"nearest_O_Å": 1.22, "next_O_Å": 1.25, "between_those_O_Å": 2.41, "nearest_O's_metals": "Zn at 1.92 Å (4 O), Zn at 2.02 Å (4 O), In at 2.21 Å (5 O)", "Bader_charge_e": 0.59}], "atoms_within_3.5_Å_of_the_moving_H_xyz": "H 0.00 0.00 0.00; O -0.95 0.74 0.18; O 0.56 -1.11 -0.14; In -1.54 -1.35 0.55; Zn -1.22 1.28 -1.64; Zn 2.26 -0.59 0.73; Zn 1.50 -0.50 -2.06; O -0.14 0.24 -2.86; Zn 0.09 0.67 2.83; O -0.97 -1.18 2.51; O 2.95 0.06 -0.91; O 1.94 0.52 2.35; Zn -1.97 2.02 1.36; Zn 0.37 -3.04 -1.19; O -1.53 -2.95 -0.81", "imaginary_wavenumber_cm⁻¹": 1102}, "end": {"hydrogen_is": "a hydroxyl", "hydrogen": [{"nearest_O_Å": 0.974, "next_O_Å": 2.13, "between_those_O_Å": 2.77, "nearest_O's_metals": "Zn at 2.04 Å (4 O), Zn at 2.12 Å (4 O), In at 2.27 Å (5 O)", "Bader_charge_e": 0.56}]}, "end_over_the_start_eV": {"r²SCAN": 0.42, "HSE06": 0.37, "DD-PBE0": 0.37, "HISS": 0.35, "HSE06, relaxed": 0.37}, "barrier_eV": {"r²SCAN": 0.71, "HSE06": 0.69, "DD-PBE0": 0.7, "HISS": 0.77, "HSE06, relaxed": 0.69}, "barrier's_range_across_methods": {"eV": 0.08, "percent_of_their_mean": 11}, "zero-point_change_eV": -0.13, "rates": {"100 °C": {"prefactor_THz": 450.0, "log10_of_the_rate_per_second": {"r²SCAN": 5.1, "HSE06": 5.4, "DD-PBE0": 5.3, "HISS": 4.3, "HSE06, relaxed": 5.4}, "range_in_decades": 1.1, "H's_rate_over_D's": 5.6}, "250 °C": {"prefactor_THz": 110.0, "log10_of_the_rate_per_second": {"r²SCAN": 7.2, "HSE06": 7.4, "DD-PBE0": 7.3, "HISS": 6.6, "HSE06, relaxed": 7.4}, "range_in_decades": 0.8, "H's_rate_over_D's": 3.4}, "400 °C": {"prefactor_THz": 52.0, "log10_of_the_rate_per_second": {"r²SCAN": 8.4, "HSE06": 8.6, "DD-PBE0": 8.5, "HISS": 8.0, "HSE06, relaxed": 8.6}, "range_in_decades": 0.6, "H's_rate_over_D's": 2.6}}}, {"hop": "the proton moves to another O", "saddles_on_the_way": 3, "at_the_highest": "H turns on its O", "H_moves_Å": [3.55], "film's_change": {"furthest_move": "O by 0.34 Å"}, "saddle": {"its_unstable_mode_moves_most": "H", "hydrogen": [{"nearest_O_Å": 0.96, "next_O_Å": 2.45, "between_those_O_Å": 3.11, "nearest_O's_metals": "Zn at 1.92 Å (4 O), Zn at 1.97 Å (4 O)", "Bader_charge_e": 0.55}], "atoms_within_3.5_Å_of_the_moving_H_xyz": "H 0.00 0.00 0.00; O 0.14 0.94 -0.12; Zn -0.08 1.18 -2.02; In -0.31 -2.36 0.33; O 1.65 -1.76 -0.41; Zn -1.02 1.95 1.10; O 0.14 -1.34 2.11; O -2.13 -1.36 -0.25; Zn 1.13 0.60 2.42; O -2.36 0.73 1.90; Zn 3.13 -0.80 0.42; Zn 2.38 -0.78 -2.18; O 0.94 0.07 -3.18; Zn -1.33 -0.48 3.07; O 0.36 2.40 2.39", "imaginary_wavenumber_cm⁻¹": 327}, "end": {"hydrogen_is": "a hydroxyl", "hydrogen": [{"nearest_O_Å": 0.986, "next_O_Å": 1.92, "between_those_O_Å": 2.9, "nearest_O's_metals": "In at 2.20 Å (5 O), In at 2.21 Å (6 O), In at 2.38 Å (5 O)", "Bader_charge_e": 0.6}]}, "end_over_the_start_eV": {"r²SCAN": 0.06, "HSE06": 0.07, "DD-PBE0": 0.07, "HISS": 0.15, "HSE06, relaxed": 0.07}, "barrier_eV": {"r²SCAN": 0.93, "HSE06": 0.97, "DD-PBE0": 0.98, "HISS": 1.06, "HSE06, relaxed": 0.97}, "barrier's_range_across_methods": {"eV": 0.13, "percent_of_their_mean": 13}, "zero-point_change_eV": -0.05, "rates": {"100 °C": {"prefactor_THz": 290.0, "log10_of_the_rate_per_second": {"r²SCAN": 1.9, "HSE06": 1.3, "DD-PBE0": 1.3, "HISS": 0.2, "HSE06, relaxed": 1.4}, "range_in_decades": 1.7, "H's_rate_over_D's": 1.4}, "250 °C": {"prefactor_THz": 260.0, "log10_of_the_rate_per_second": {"r²SCAN": 5.4, "HSE06": 5.0, "DD-PBE0": 5.0, "HISS": 4.2, "HSE06, relaxed": 5.1}, "range_in_decades": 1.2, "H's_rate_over_D's": 1.4}, "400 °C": {"prefactor_THz": 250.0, "log10_of_the_rate_per_second": {"r²SCAN": 7.4, "HSE06": 7.1, "DD-PBE0": 7.1, "HISS": 6.5, "HSE06, relaxed": 7.2}, "range_in_decades": 0.9, "H's_rate_over_D's": 1.3}}}]}, {"charge": "−1", "start": {"hydrogen_is": "H on metal", "hydrogen": [{"nearest_O_Å": 2.415, "its_metals": "Zn at 1.59 Å (3 O), Zn at 1.72 Å (3 O)", "Bader_charge_e": -0.38}]}, "search": "42 relaxations at neighbouring places, 17 NEBs and 21 saddles", "ionising": "It can give electrons to the conduction band, as it becomes a hydroxyl. In r²SCAN the lowest such way found has its top 0.63 eV over the start. That is only an upper bound, and has no rate, since the band lies well over its true edge at this k-point.", "hops": [{"hop": "H moves among the metals", "saddles_on_the_way": 1, "H_moves_Å": [3.36], "film's_change": {"furthest_move": "Zn by 1.07 Å", "move_over_0.5_Å": "2 Zn and 1 O", "bonds_broken": "2 Zn–O", "bonds_made": "1 In–O"}, "saddle": {"its_unstable_mode_moves_most": "H", "hydrogen": [{"nearest_O_Å": 2.326, "its_metals": "Zn at 1.57 Å (3 O), Zn at 2.02 Å (4 O)", "Bader_charge_e": -0.37}], "atoms_within_3.5_Å_of_the_moving_H_xyz": "H 0.00 0.00 0.00; Zn 1.40 0.19 -0.68; Zn -0.73 -1.68 0.86; O -2.04 -1.05 -0.38; O 1.24 -1.82 1.04; Zn -0.73 2.29 -0.62; O 0.76 1.73 -1.74; O -1.74 1.73 0.87; Zn -3.00 0.54 -0.05; O 2.95 0.79 0.38; Zn 1.29 -2.24 -2.05; O 2.72 -1.19 -1.52; O 0.71 3.28 0.53; Zn -0.35 2.65 2.13; Zn 2.22 2.25 1.34", "imaginary_wavenumber_cm⁻¹": 144}, "end": {"hydrogen_is": "H on metal", "hydrogen": [{"nearest_O_Å": 2.523, "its_metals": "Zn at 1.68 Å (3 O), Zn at 1.81 Å (4 O)", "Bader_charge_e": -0.44}]}, "end_over_the_start_eV": {"r²SCAN": 0.28, "HSE06": 0.34, "DD-PBE0": 0.34, "HISS": 0.45}, "barrier_eV": {"r²SCAN": 0.6, "HSE06": 0.66, "DD-PBE0": 0.67, "HISS": 0.72}, "barrier's_range_across_methods": {"eV": 0.11, "percent_of_their_mean": 17}, "zero-point_change_eV": -0.04, "rates": {"100 °C": {"prefactor_THz": 10.0, "log10_of_the_rate_per_second": {"HSE06": 4.1, "DD-PBE0": 4.0, "HISS": 3.3}, "range_in_decades": 0.7, "H's_rate_over_D's": 1.4}, "250 °C": {"prefactor_THz": 8.6, "log10_of_the_rate_per_second": {"HSE06": 6.5, "DD-PBE0": 6.5, "HISS": 6.0}, "range_in_decades": 0.5, "H's_rate_over_D's": 1.3}, "400 °C": {"prefactor_THz": 7.9, "log10_of_the_rate_per_second": {"HSE06": 7.9, "DD-PBE0": 7.9, "HISS": 7.5}, "range_in_decades": 0.4, "H's_rate_over_D's": 1.2}}, "notes": ["At the saddle, in r²SCAN, the highest filled level lies over the conduction edge or within 0.3 eV of it, so in a larger cell the band may take its electrons."]}, {"hop": "from H on metal to a hydroxyl", "saddles_on_the_way": 2, "H_moves_Å": [3.58], "film's_change": {"furthest_move": "O by 1.19 Å", "move_over_0.5_Å": "1 O and 1 Zn", "bonds_broken": "3 Zn–O", "bonds_made": "1 Zn–O"}, "saddle": {"its_unstable_mode_moves_most": "H", "hydrogen": [{"nearest_O_Å": 1.441, "next_O_Å": 2.62, "between_those_O_Å": 3.17, "nearest_O's_metals": "Zn at 1.90 Å (4 O), In at 2.11 Å (5 O), Zn at 2.23 Å (3 O)", "its_metals": "Zn at 1.65 Å (3 O), Zn at 1.78 Å (3 O)", "Bader_charge_e": -0.06}], "atoms_within_3.5_Å_of_the_moving_H_xyz": "H 0.00 0.00 0.00; O 1.12 -0.89 0.15; Zn -1.03 -1.27 -0.26; Zn -1.12 0.90 1.05; Zn 2.02 -0.26 -1.40; O 0.57 1.66 1.95; In 1.53 -0.29 2.13; O -1.21 -0.54 2.62; O -1.67 2.56 0.17; O 0.79 -1.00 -2.80; O 2.58 1.62 -0.50; O 0.06 2.08 -2.41; O -1.07 -3.06 0.56; O -2.67 -1.59 -1.26", "imaginary_wavenumber_cm⁻¹": 1206}, "end": {"hydrogen_is": "a hydroxyl", "hydrogen": [{"nearest_O_Å": 0.968, "next_O_Å": 2.26, "between_those_O_Å": 3.16, "nearest_O's_metals": "Zn at 1.95 Å (4 O), In at 2.19 Å (5 O)", "Bader_charge_e": 0.57}], "trapped_electrons": {"of_the_highest_filled_level": "Zn with 2 O has 21% (and gains 0.53 e), Zn with 2 O has 20% (and gains 0.54 e)", "closest_of_those_metals": "Zn–Zn at 2.28 Å, against 2.84 in the perfect film"}}, "end_over_the_start_eV": {"r²SCAN": -0.11, "HSE06": -0.11, "DD-PBE0": -0.1, "HISS": 0.09}, "barrier_eV": {"r²SCAN": 1.16, "HSE06": 1.36, "DD-PBE0": 1.38, "HISS": 1.75}, "barrier's_range_across_methods": {"eV": 0.59, "percent_of_their_mean": 41}, "zero-point_change_eV": -0.15, "rates": {"100 °C": {"prefactor_THz": 8700.0, "log10_of_the_rate_per_second": {"DD-PBE0": -2.7, "HISS": -7.7}, "range_in_decades": 4.9, "H's_rate_over_D's": 3.6}, "250 °C": {"prefactor_THz": 2300.0, "log10_of_the_rate_per_second": {"DD-PBE0": 2.0, "HISS": -1.5}, "range_in_decades": 3.5, "H's_rate_over_D's": 2.2}, "400 °C": {"prefactor_THz": 1400.0, "log10_of_the_rate_per_second": {"DD-PBE0": 4.8, "HISS": 2.0}, "range_in_decades": 2.7, "H's_rate_over_D's": 1.8}}, "notes": ["At the saddle, in r²SCAN and HSE06, the highest filled level lies over the conduction edge or within 0.3 eV of it, so in a larger cell the band may take its electrons.", "At the end, in r²SCAN, the highest filled level lies over the conduction edge or within 0.3 eV of it, so in a larger cell the band may take its electrons.", "Its prefactor is unusually large, as the modes are much softer at the saddle. The harmonic rate may be too high, or another of its saddles may limit it."]}], "notes": ["At the start, relaxing in HSE06 led to another structure, with a move of 0.6 Å, so that has no value."]}], "note_on_the_runs": "A run of rough relaxations has up to four, with the time of all and the steps of the longest.", "run_times": ["rough r²SCAN relaxations of a search, in our DFT code, 16 runs (154 atoms): 128 to 578 s each on 8 vCPUs (AMD EPYC, Intel Xeon).", "rough r²SCAN bands, with their saddles and descents, in our DFT code, 55 runs (154 atoms): 173 to 1,978 s each on 8 vCPUs (AMD EPYC, Intel Xeon).", "r²SCAN saddle search and single point, in our DFT code, 6 runs (154 atoms): 194 to 392 s each on 8 vCPUs (AMD EPYC).", "single points in HSE06, DD-PBE0, HISS, with the search for lower states, in our DFT code, 10 runs (154 atoms): 33 to 98 s each on one H200.", "HSE06 saddle search and single point, in our DFT code, 5 runs (154 atoms): 24 to 28 s each on one H200.", "r²SCAN relaxation and single point, in our DFT code, 5 runs (154 atoms): 183 to 253 s each on 8 vCPUs (AMD EPYC, Intel Xeon).", "HSE06 relaxation and single point, in our DFT code, 5 runs (154 atoms): 17 to 20 s each on one H200.", "the whole cell's rough r²SCAN force constants, by finite differences, in our DFT code, 7 runs (154 atoms): 135 to 172 s each on one H200."]}